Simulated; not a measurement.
{"formula": "Rb3U2NpS6", "space_group": "C2/m", "property": "Bader charges", "method": {"name": "r²SCAN+rVV10, with Bader's analysis of the density", "program": "our DFT code", "known_error": "In our tests on over 100 crystals, our DFT code's and VASP's mean charges of an element differed by 0.01 e in the median, and by about 0.3 e at most, in perchlorates, where our DFT code's match a calculation with all the electrons."}, "notes": ["A Bader charge is not an oxidation state: in a salt it's usually smaller, and in an alloy it also counts how the atoms share the space.", "Our own script averages the atoms' charges, and gives any maximum of the density on a bond between two like atoms of a non-metal or metalloid to those atoms.", "Electrons between the atoms, as in an electride, count as an atom's unless the density has a maximum there.", "The values leave out spin–orbit coupling.", "The remaining notes are on the crystal's structure and ground state.", "A partly filled 5f shell has several states in r²SCAN, and a calculation can end in one that is up to 0.1 eV per atom above the lowest, with another gap and another ranking of the magnetic orders.", "The ground state's moments on uranium and neptunium are the spins alone, without the orbital moments that spin–orbit coupling brings. The real moments on uranium and neptunium, and their order, may be quite different, or they may vanish.", "r²SCAN puts the filled 5f levels of uranium and neptunium too high and the empty ones too low, which can close a gap, and then makes its magnetic order unreliable.", "r²SCAN+rVV10 can give a metal moments that are too large, or that the real one lacks, and can choose the wrong order."], "caution": "The crystal's structure or ground state is in some doubt; see the notes after the results.", "values": {"mean_charges_e": {"Rb": 0.79, "U": 1.93, "Np": 1.85, "S": -1.35}, "mean_basin_volumes_Å3": {"Rb": 27.6, "U": 21.7, "Np": 21.6, "S": 32.2}}, "structure": {"cell": {"a": 7.175, "b": 12.427, "c": 8.018, "beta": 107.35}, "sites": [["Rb", "2a", 0, 0, 0], ["Rb", "4g", 0, 0.3336, 0], ["U", "4h", 0, 0.1667, 0.5], ["Np", "2d", 0, 0.5, 0.5], ["S", "4i", 0.2327, 0, 0.6988], ["S", "8j", 0.2331, 0.3332, 0.6989]], "relaxed_in": "r²SCAN+rVV10", "starting_structure": "a calculated one from the Alexandria database"}, "ground_state": {"method": "r²SCAN+rVV10", "program": "our DFT code", "energy_above_hull_meV_per_atom": null, "magnetic_order": "ferromagnetic", "kind_of_order_is_decided_in_this_method": false}, "notes_on_the_results": {"notes": ["The remaining notes are on the crystal's structure and ground state.", "The magnetic order is undecided, since the lowest states are too close to rank with confidence.", "The ground state's bands, in r²SCAN+rVV10, touch or overlap only slightly, and that functional can close a real gap."]}, "run_times": {"this_property": ["Our DFT code, r²SCAN+rVV10 single point with Bader charges (12 atoms, 288 k-points, spin-polarised): 6.5 min on 16 vCPUs (Intel Xeon)."]}}